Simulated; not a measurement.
{"what": "The passage of one Na atom through monolayer 1H-MoS₂ with two S vacancies, one in each face and as close as they can be, at 4% biaxial tension.", "series": ["Metals through monolayer 1H-MoS₂ with two S vacancies, one in each face and as close as they can be, at 4% biaxial tension (the metal changes)", "Na through monolayer 1H-MoS₂ with two S vacancies, one in each face and as close as they can be, under biaxial tension (the strain changes)"], "method": "Plane-wave PAW DFT in our DFT code, with a smooth cutoff about 450 eV, Gaussian smearing of 0.01 eV, a dipole correction and a search for lower electronic states at each minimum and top. Structures, and every value that names no other method, are from r²SCAN+rVV10 on Γ alone, at its own lattice constant. The values of HSE06+rVV10, rev-vdW-DF2, RPBE are single points at those structures, and not their own minima or saddles. HSE06's rVV10 has our DFT code's own fitted damping. RPBE has no dispersion. Each value under energies includes the change that r²SCAN+rVV10 gave on a Γ-centred 3×3 k-mesh. The periodic cell is neutral, with one guest, and the sheet free-standing, with no substrate, metal film or field. Energies are static, with no zero-point or thermal terms, and with collinear spin and no spin–orbit coupling.", "search": "The learned potential PET-MAD-S 1.6 proposed the structures: it dropped the atom on up to ten spots of each face (or of one, where they're alike) and put it at 16 random places in the sheet, all within 2.5 Å of the defect's middle, and relaxed 13 ways through, of which 2 had their minima relaxed in DFT. The minima and tops given here were then relaxed in r²SCAN+rVV10, with every atom free and the cell fixed, the tops by a climbing elastic band. The atom was also dropped into the widest channel in r²SCAN+rVV10 itself. The path is the lowest over all those hops, which may be joined through copies by symmetry. Hops that looked far lower than the highest weren't climbed. No path was tried on which the atom stays behind in place of one of the sheet's, so a lower route may exist.", "lab_check": "The barriers are unchecked, as we found no measured one for a metal's passage through a known opening. Against related measurements, mostly on supported sheets or bulk crystals, r²SCAN+rVV10 missed two of our marks. Taking a top under the free atom's energy plus 0.3 eV as passable, it gave 4 of 5 reported outcomes (3 of them inferred with DFT's help), but not the only one that was blocked, Au at bilayer silica. For K on graphene it gave a binding 46% (0.46 eV) stronger, and a height just over 7% lower, than those on graphite, against marks of 25% and 7%. It met our marks on 6 bond lengths in graphene's holes (1.2% off on average; 4 are EXAFS fits of N-doped carbon powders) and on adatoms' sites and magnetism (5 of 6 right, but not Co's site).", "known_errors": "The search can miss a lower path or minimum. A second one, with other random starts and twice the effort, moved 5 of 58 random cases' barriers by over 0.1 eV: one down by 0.4 eV (53%), and four up by 8 to 14%. Another learned potential led DFT to a barrier over 0.1 eV lower in 2 of 27 (by 4 to 5%), and to such a deeper minimum in 1 of 28 (by 7% of its binding). Cells about twice as large moved 10 barriers by 0.05 eV on average (1.5% of their mean, but 45% of the smallest), and their binding energies by up to 7%, though the cases that depend most on the k-mesh weren't among them. In 4 cases VASP, on the same structures, differed by up to 0.02 eV in the barrier (at most 8%) and up to 0.13 eV in the binding energy (29% of that one).", "definitions": "A minimum counts if the guest has pulled none of the sheet's atoms from its place and lies within 3.3 Å of the defect's axis, or else only where no other was found. A landing is the lowest such one that an atom dropped from that side relaxed into, which can lie within the sheet, or at which the proposed paths stopped at over 2.1 Å from the middle on that side, if the way from there has the same top. A barrier is the path's top over that landing, so it leaves out the energy to get away again afterwards. The binding energy is the free atom's and the empty sheet's, less that of the deepest minimum that counts, which needn't lie on the path. A height is over the sheet's middle plane, as that lies about the atom. The solid metal is bcc Na.", "empty_sheet": {"cell": "Mo27S52", "unstrained_lattice_constant_A": 3.172, "faces_are_alike": true, "widest_straight_channel_radius_to_the_nuclei_A": 1.82, "cell_moment_muB": {"r²SCAN+rVV10": 0.0, "HSE06+rVV10": 0.0, "rev-vdW-DF2": 0.0, "RPBE": 0.0}, "highest_filled_and_lowest_empty_level_from_the_upper_vacuum_eV": {"r²SCAN+rVV10": [-5.85, -5.18], "HSE06+rVV10": [-6.15, -5.05]}, "about": "This is the lowest form that was found from starts near the plain cut. One whose atoms have hopped to other sites could be lower.", "largest_move_as_the_opening_relaxed_A": 0.15}, "free_atom_moment_muB": {"r²SCAN+rVV10": 1.0, "HSE06+rVV10": 1.0, "rev-vdW-DF2": 1.0, "RPBE": 1.0}, "outcome": "The highest hop stays outside the sheet, on one face, so the crossing itself is easier than the barrier.", "energies": {"barrier_from_above_eV": {"r²SCAN+rVV10": 2.77, "HSE06+rVV10": 1.69, "rev-vdW-DF2": 3.21, "RPBE": 3.35}, "binding_energy_eV": {"r²SCAN+rVV10": 2.74, "HSE06+rVV10": 2.91, "rev-vdW-DF2": 2.36, "RPBE": 2.12}, "top_over_the_free_atom_eV": {"r²SCAN+rVV10": 0.03, "HSE06+rVV10": -1.21, "rev-vdW-DF2": 0.86, "RPBE": 1.22}, "deepest_minimum_over_the_solid_metal_eV": {"r²SCAN+rVV10": -1.6}, "top_over_the_solid_metal_eV": {"r²SCAN+rVV10": 1.16}, "deepest_minimum_over_an_adatom_on_the_perfect_sheet_eV": {"r²SCAN+rVV10": -0.6, "HSE06+rVV10": -0.73, "rev-vdW-DF2": -0.57, "RPBE": -0.64}, "top_over_an_adatom_on_the_perfect_sheet_eV": {"r²SCAN+rVV10": 2.17, "HSE06+rVV10": 0.97, "rev-vdW-DF2": 2.65, "RPBE": 2.71}}, "agreement": {"barrier_from_above": "The 4 functionals span 1.66 eV (60% of r²SCAN+rVV10's value), and agree on the sign.", "binding_energy": "The 4 functionals span 0.79 eV (29% of r²SCAN+rVV10's value), and agree on the sign.", "top_over_the_free_atom": "The 4 functionals span 2.43 eV, and differ in sign."}, "rates": {"about": "log₁₀ of the passages a second of an atom at the upper landing, by Arrhenius's law with an assumed, and not calculated, attempt frequency of 10¹³ per second. It leaves out getting away on the far side, and the atom's leaving by easier ways.", "at_100_C": {"r²SCAN+rVV10": -24.4, "HSE06+rVV10": -9.8, "rev-vdW-DF2": -30.4, "RPBE": -32.2, "spread_in_decades": 22.4}, "at_400_C": {"r²SCAN+rVV10": -7.7, "HSE06+rVV10": 0.3, "rev-vdW-DF2": -11.0, "RPBE": -12.1, "spread_in_decades": 12.4}}, "landing_from_above": {"height_A": 2.82, "nearest_neighbours_A": {"S": [3.07, 3.08], "Mo": [3.28, 3.29]}, "guest_hirshfeld_moment_muB": 0.01, "guest_bader_charge_e": 0.89, "largest_move_of_a_sheet_atom_A": 0.11, "cell_moment_muB": {"r²SCAN+rVV10": 1.0, "HSE06+rVV10": 1.0, "rev-vdW-DF2": 1.0, "RPBE": 1.0}, "highest_filled_and_lowest_empty_level_from_the_upper_vacuum_eV": {"r²SCAN+rVV10": [-5.18, -4.59], "HSE06+rVV10": [-5.66, -4.51]}}, "top_of_the_path": {"height_A": 2.11, "nearest_neighbours_A": {"S": [2.91, 3.1], "Mo": [3.41, 3.5]}, "guest_hirshfeld_moment_muB": 0.04, "guest_bader_charge_e": 0.89, "sheet_bonds_made": ["Mo–S from 4.23 to 2.59 Å", "Mo–S from 4.23 to 2.57 Å"], "largest_move_of_a_sheet_atom_A": 1.55, "cell_moment_muB": {"r²SCAN+rVV10": 1.0, "HSE06+rVV10": 1.0, "rev-vdW-DF2": 1.0, "RPBE": 3.0}, "about_the_moments": "On the finer k-mesh r²SCAN+rVV10 gives the cell 3.0 μB, so these moments, and the splitting of any levels, come partly from the coarser one.", "highest_filled_and_lowest_empty_level_from_the_upper_vacuum_eV": {"r²SCAN+rVV10": [-5.46, -5.16], "HSE06+rVV10": [-5.75, -5.08]}, "energy_of_bending_the_sheet_alone_eV": 2.74}, "path": {"about": "From above to below, in r²SCAN+rVV10, without the finer mesh. Energies count from the landing from above, and the images' include the smearing's entropy.", "steps": [{"minimum_eV": 0.0, "height_A": 2.82, "nearest_neighbours_A": {"S": [3.07, 3.08], "Mo": [3.28, 3.29]}}, {"hop": "climbed", "top_eV": 2.7, "images_height_A": [2.82, 2.66, 2.53, 2.49, 2.42, 2.2, 2.11, 1.97], "images_eV": [0.0, 0.19, 1.06, 1.9, 1.78, 1.96, 2.7, 2.31], "images_cell_moment_muB": [1.0, 1.0, 1.0, 1.0, 1.0, 1.0, 1.0, 3.0], "its_dips_relaxed": [{"minimum_eV": 1.73, "height_A": 2.38, "nearest_neighbours_A": {"S": [3.0, 3.0], "Mo": [3.39, 3.39, 3.54]}}]}, {"minimum_eV": 2.31, "height_A": 1.97, "nearest_neighbours_A": {"S": [2.93, 2.93], "Mo": [3.5, 3.65, 3.65]}}, {"hop": "climbed", "top_eV": 2.67, "images_height_A": [1.97, 1.36, 0.63, -0.0, -0.62, -1.36, -1.97], "images_eV": [2.31, 2.4, 2.61, 2.67, 2.61, 2.4, 2.31], "images_cell_moment_muB": [3.0, 3.0, 3.0, 3.0, 3.0, 3.0, 3.0]}, {"minimum_eV": 2.31, "height_A": -1.97, "nearest_neighbours_A": {"S": [2.93, 2.93], "Mo": [3.5, 3.65, 3.65]}}, {"hop": "climbed", "top_eV": 2.7, "images_height_A": [-1.97, -2.11, -2.26, -2.33, -2.44, -2.45, -2.63, -2.82], "images_eV": [2.31, 2.7, 1.94, 1.73, 1.91, 0.91, 0.17, 0.0], "images_cell_moment_muB": [3.0, 1.0, 1.0, 1.0, 1.0, 1.0, 1.0, 1.0], "its_dips_relaxed": [{"minimum_eV": 1.73, "height_A": -2.39, "nearest_neighbours_A": {"S": [3.0, 3.0], "Mo": [3.39, 3.39, 3.54]}}]}, {"minimum_eV": 0.0, "height_A": -2.82, "nearest_neighbours_A": {"S": [3.07, 3.08], "Mo": [3.28, 3.29]}}], "crosses_this_far_from_the_axis_A": 0.9, "higher_paths_tops_eV": [3.09]}, "structures": {"about": "Cartesian positions in Å, from r²SCAN+rVV10, of the guest and of 24 of the sheet's atoms about its way.", "cell": [[14.847, 8.572, 0.0], [-14.847, 8.572, 0.0], [0.0, 0.0, 17.0]], "empty": ["Mo 3.23 -1.87 0.00", "Mo 1.52 0.88 0.00", "S 3.18 0.02 1.52", "S 3.18 0.02 -1.52", "Mo 4.91 0.96 0.00", "Mo -1.52 0.88 0.00", "Mo -3.28 3.77 0.00", "S -1.61 2.75 1.52", "S -1.61 2.75 -1.52", "Mo 0.00 3.73 0.00", "S 1.61 2.75 1.52", "S 1.61 2.75 -1.52", "Mo 3.28 3.77 0.00", "Mo -1.62 -4.73 0.00", "Mo -3.23 -1.87 0.00", "S -1.57 -2.77 1.52", "S -1.57 -2.77 -1.52", "Mo 1.62 -4.73 0.00", "Mo 0.00 -1.75 0.00", "S 1.57 -2.77 1.52", "S 1.57 -2.77 -1.52", "Mo -4.91 0.96 0.00", "S -3.18 0.02 1.52", "S -3.18 0.02 -1.52"], "landing_from_above": ["Na 0.01 0.46 2.80", "Mo 3.27 -1.88 0.00", "Mo 1.61 0.83 -0.04", "S 3.23 0.00 1.51", "S 3.26 -0.01 -1.54", "Mo 4.94 0.95 0.00", "Mo -1.61 0.83 -0.04", "Mo -3.29 3.77 0.00", "S -1.61 2.73 1.49", "S -1.62 2.77 -1.51", "Mo 0.00 3.76 -0.01", "S 1.61 2.73 1.49", "S 1.62 2.77 -1.51", "Mo 3.29 3.77 0.00", "Mo -1.62 -4.72 0.01", "Mo -3.27 -1.88 0.00", "S -1.58 -2.74 1.52", "S -1.58 -2.76 -1.52", "Mo 1.62 -4.72 0.01", "Mo 0.00 -1.72 0.00", "S 1.59 -2.74 1.52", "S 1.58 -2.76 -1.52", "Mo -4.94 0.95 0.00", "S -3.23 0.00 1.51", "S -3.26 -0.01 -1.54"], "top_of_the_path": ["Na 0.16 0.53 2.05", "Mo 3.39 -1.99 -0.04", "Mo 2.52 1.39 -0.26", "S 3.40 -0.08 1.46", "S 3.56 -0.23 -1.67", "Mo 5.13 0.72 -0.01", "Mo -2.87 1.63 -0.03", "Mo -3.18 4.16 0.01", "S -1.59 3.02 1.52", "S -1.63 3.09 -1.55", "Mo 0.02 3.99 -0.03", "S 1.64 2.96 1.46", "S 1.60 3.16 -1.64", "Mo 3.22 4.03 0.00", "Mo -1.73 -4.77 0.00", "Mo -3.38 -2.01 -0.03", "S -1.73 -2.88 1.52", "S -1.75 -2.92 -1.57", "Mo 1.74 -4.76 0.01", "Mo 0.00 -2.28 -0.04", "S 1.73 -2.87 1.53", "S 1.75 -2.93 -1.57", "Mo -5.22 0.64 0.00", "S -3.46 -0.14 1.52", "S -3.50 -0.14 -1.57"]}, "run_times": ["relaxation with r²SCAN+rVV10 in our DFT code (3 atoms): 6 s on 8 vCPUs (AMD EPYC).", "starting structures, relaxed by the learned potential PET-MAD-S 1.6 (79 atoms): 63 s on 4 vCPUs (AMD EPYC).", "r²SCAN+rVV10 relaxations in our DFT code, with searches for lower electronic states, 21 runs (79 to 80 atoms): 174 to 1,260 s each on 16 vCPUs (AMD EPYC, Intel Xeon).", "a search for resting places and paths, by the learned potential PET-MAD-S 1.6 (80 atoms): 1,698 s on 8 vCPUs (AMD EPYC).", "r²SCAN+rVV10 climbing elastic band in our DFT code, with a search for lower electronic states at its top, 4 runs (80 atoms): 845 to 5,415 s each on 16 vCPUs (AMD EPYC, AMD EPYC 9755, Intel Xeon).", "single points in our DFT code, with searches for lower electronic states, by r²SCAN+rVV10, rev-vdW-DF2, RPBE, 4 runs (1 to 80 atoms): 30 to 1,969 s each on 16 vCPUs (AMD EPYC, AMD EPYC 9755, Intel Xeon).", "HSE06+rVV10 single point in our DFT code, started from r²SCAN+rVV10's, with searches for lower electronic states, 2 runs (80 atoms): 43 to 51 s each on one H100.", "single points in our DFT code, with searches for lower electronic states, by r²SCAN+rVV10 (79 atoms): 330 s on 16 vCPUs (AMD EPYC).", "HSE06+rVV10 single point in our DFT code, started from r²SCAN+rVV10's, with searches for lower electronic states, 2 runs (1 to 79 atoms): 17 to 59 s each on one H200.", "r²SCAN+rVV10 relaxation of the solid metal in our DFT code (1 atoms): 9 s on 8 vCPUs (AMD EPYC)."]}